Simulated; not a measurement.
{"formula": "SrMn3(CO3)4", "space_group": "R32", "property": "magnetic ordering temperature, exchange couplings and magnons", "method": {"name": "r²SCAN+U (U = 1.7 eV on Mn) fit to collinear orders' energies, with a classical Monte Carlo", "program": "The DFT code and UppASD 6.0.2", "known_error": "On oxides and fluorides with a U it was mostly too low, and came within a quarter of the measured ordering temperature for 7 of 9 in our first test but only 1 of 11 in a second, where it gave 0.1 to 2 times the measured one, and it was far too high for a ferromagnetic iodide."}, "notes": ["These values belong to the calculated collinear order, which may well not be the real one, and another order would have others.", "The couplings are from the energies of collinear orders, with the relaxed crystal held. 14 runs were made, in cells of up to 40 atoms. The k-meshes have 20 to 54 points.", "The model leaves out anisotropy, which can hold a collinear order against a small gain.", "The Curie–Weiss temperature is much rougher than an ordering temperature, and can have the wrong sign where couplings compete.", "A coupling's neighbours are the number of such pairs that an atom of its first site has, on average.", "With the same couplings, quantum spins S would have mean-field and Curie–Weiss temperatures (S + 1)/S times as large as these classical ones.", "With a U the couplings and magnons may still be too strong. Classical spins order too low, which can hide that in the temperature.", "The remaining notes are on the crystal's structure and ground state.", "In our tests on oxides of divalent Mn or Ni, the gap in r²SCAN with a U was mostly too narrow, by up to 1.8 eV.", "r²SCAN+U can choose the wrong magnetic order, or give one to a crystal that really has none."], "caution": "Some of these results are doubtful; see the notes after them.", "values": {"neel_temperature_K": null, "mean_field_temperature_K": null, "curie_weiss_temperature_K": -15, "model_keeps_the_order": false, "magnon_bandwidth_meV": null, "mean_spins_with_what_they_induce_μB": {"Mn": 5.0}, "chief_couplings": [{"pair": "Mn–Mn", "distance_Å": 3.49, "neighbours": 2, "spins": "parallel", "J_meV": 0.87}, {"pair": "Mn–Mn", "distance_Å": 4.44, "neighbours": 2, "spins": "67% opposed", "J_meV": -0.47}, {"pair": "Mn–Mn", "distance_Å": 4.95, "neighbours": 4, "spins": "67% opposed", "J_meV": -0.66}, {"pair": "Mn–Mn", "distance_Å": 6.29, "neighbours": 4, "spins": "67% opposed", "J_meV": -0.37}, {"pair": "Mn–Mn", "distance_Å": 6.29, "neighbours": 2, "spins": "67% opposed", "J_meV": -0.26}]}, "structure": {"cell": {"a": 9.816, "c": 8.2}, "sites": [["Sr", "3a", 0, 0, 0], ["Mn", "9d", 0.5389, 0, 0], ["C", "3b", 0, 0, 0.5], ["C", "9e", 0.4577, 0, 0.5], ["O", "9e", 0.5896, 0, 0.5], ["O", "9e", 0.8688, 0, 0.5], ["O", "18f", 0.0043, 0.207, 0.1828]], "relaxed_in": "r²SCAN+U (U = 1.7 eV on Mn)", "starting_structure": "a calculated one from the Alexandria database"}, "ground_state": {"method": "r²SCAN+U", "program": "dft", "energy_above_hull_meV_per_atom": 20, "magnetic_order": "antiferromagnetic"}, "notes_on_the_results": {"notes": ["They are fitted to E = −Σ J e·e over pairs of unit vectors, so a positive J favours parallel spins. There are 7 couplings, out to 6.5 Å, which take in those of longer bonds. Of the couplings, 2 are too small to tell from none, and taken as none. The fit misses the energies by 0.01 meV per spin, where those energies span 3.8 meV per spin.", "All of one atom's couplings add up to: Mn +3.62 meV. In such a sum each counts as positive where it favours this order. In the model, parallel spins lie 3.7 meV per spin above this order, with the structure held.", "Cooled in UppASD, the model ends in a spiral or canted state, 0.53 meV per spin below this order. That gain is 22.7% of the cooled state's energy. In that state the Mn–Mn pairs at 4.95 Å that are parallel in this order have a mean cosine of −0.50, and the Mn–Mn pairs at 6.29 Å that are parallel in this order have a mean cosine of −0.71.", "In a classical Monte Carlo (UppASD) the cooled state orders at 11 K, against 18 K in mean field. Since that state isn't the collinear order that was calculated, neither of its temperatures is given as a value."]}, "run_times": {"this_property": ["r²SCAN+U single point, 12 runs (40 atoms, spin-polarised): from 14 s (3×3×3 k-mesh) to 23 s (24 k-points) on 16 vCPUs (AMD EPYC), summing to 3.5 min.", "r²SCAN+U single point, 2 runs (20 atoms, 54 k-points, spin-polarised): 26 to 35 s each on 4 vCPUs (AMD EPYC).", "UppASD, classical Heisenberg Monte Carlo temperature scan with the model's ground state (6 spins and 42 couplings per cell, supercells of some thousands of spins): 23 s on 16 vCPUs (Intel Xeon).", "Together these used 65 vCPU-minutes."]}}